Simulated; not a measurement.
{"formula": "PdPtB", "space_group": "Fdd2", "property": "optical response and colour of a metal", "method": {"name": "r²SCAN", "program": "dft", "known_error": "In our tests on 21 metals, its reflectance near 633 nm missed the measured one by 4 percentage points in the median, but by 19 to 28 in copper, TiN and AuAl₂, and in an earlier test by 38 in VN."}, "notes": ["The spectrum is that of independent particles, without local fields or spin–orbit coupling. The free electrons' damping isn't calculated, but taken as 0.1 eV. The transitions between bands are smeared by 0.1 eV, and their lifetimes, which would smooth peaks and dips, are left out.", "A reflectance is a flat surface's at normal incidence, and the colour is that of its mirror reflection in daylight. They and ε are means over polarisations. The film is free-standing and has that mean ε, and the sunlight is AM1.5G. The sphere is far smaller than the wavelength, and a value for a range is a mean over photon energy.", "The lowest plasmon is taken as the first energy at which ε₁ rises through zero with an ε₂ under 2, or under 5 if that zero is sharp. The strongest peak of energy loss can lie far higher. Over 8 eV ε₁ often grazes zero, so the plasmon can be many eV wide, and another zero could have counted. Its energy hasn't been tested against measurement."], "caution": "The crystal's structure or ground state is in some doubt; see the notes after the results.", "values": {"unscreened_plasma_energy_of_free_electrons_eV": 4.23, "least_unscreened_plasma_energy_over_polarisations_eV": 3.36, "polarisation_of_plasmon_and_onset": "along b", "lowest_plasmon_eV": 19.54, "interband_onset_eV": null, "reflectance_percent": {"450 nm": 45, "550 nm": 49, "633 nm": 54, "650 nm": 54}, "permittivity_at_633_nm": {"ε1": -1.9, "ε2": 18}, "interband_ε2": {"0.5 eV": 71, "0.75 eV": 42, "1 eV": 31, "1.25 eV": 23, "1.5 eV": 23, "2 eV": 17, "3 eV": 12, "5 eV": 8.4}, "plasmonic_quality_−ε1/ε2_at_633_nm": 0.1, "colour_CIELAB": {"L*": 76, "a*": 3, "b*": 5, "C*": 5}, "sunlight_absorbed_by_an_opaque_piece_percent": 42, "daylight_through_a_10_nm_film_percent": 29, "width_of_hyperbolic_range_eV": 0.0, "absorption_of_a_small_sphere_in_water_um2_per_um3": {"400 to 700 nm": 17, "700 to 1350 nm": 5.9}, "mean_interband_ε2_from_800_to_2500_nm": 35}, "structure": {"cell": {"a": 8.733, "b": 10.408, "c": 6.715}, "sites": [["Pd", "16b", 0.0767, 0.1204, 0], ["Pt", "16b", 0.0195, 0.1314, 0.4262], ["B", "16b", 0.0501, 0.2279, 0.7065]], "relaxed_in": "r²SCAN", "starting_structure": "a calculated one, made by putting other elements into a structure from the Materials Project or the Crystallography Open Database and relaxing it with the learned potential PET-OMat"}, "ground_state": {"method": "r²SCAN", "program": "dft", "energy_above_hull_meV_per_atom": 21, "magnetic_order": "none"}, "notes_on_the_results": {"notes": ["The free electrons' plasma energy is 4.23 eV (3.4 along a, 5.0 along b and 4.1 along c). The plasmon is given for light polarised along b, where the crystal conducts best. That polarisation's ε₁ first rises through zero at 2.95 eV, but with an ε₂ of 11 that is too damped to count as a plasmon. The lowest zero that is sharp, or has little loss, is the plasmon at 19.54 eV.", "For light polarised along b, the ε₂ of the transitions between bands is already over 1 at 0.3 eV, the lowest energy that is looked at, so no onset is given. A clear window, in which it stays under 1 just above the plasmon, is looked for only where the plasmon lies under 5 eV.", "At 633 nm, by axis, ε is −2.3 + 16i along a, −3.4 + 19i along b and 0.14 + 19i along c. Depending on the polarisation, it reflects 53% along a, 56% along b and 52% along c, a contrast of 4 points.", "The absorption of a small sphere of it in water has no strong, clear peak between 0.5 and 5 eV, but rises to 51 μm² per μm³ by 5 eV. The sphere's plasmon needs ε₁ near −3.5 and a small ε₂.", "From 2.18 eV to 2.94 eV, ε₁ is negative for one polarisation and positive for another, and that is the widest of several such stretches. But to count as hyperbolic it has to be larger in size than ε₂ in both, and no such range is 0.05 eV wide. Within that stretch it comes nearest at 2.44 eV, where ε is 2.2 + 13i along a, −2.1 + 14i along b and 1.6 + 15i along c.", "The remaining notes are on the crystal's structure and ground state.", "The crystal lies 21 meV per atom above another structure of this formula, one from Alexandria in space group Pmn2_1."]}, "run_times": {"this_property": ["r²SCAN single point with independent-particle optics (12 atoms, 8×8×8 k-mesh, 169 bands, k·p interpolation between the k-points): 7.6 min on 4 vCPUs (Intel Xeon)."]}}